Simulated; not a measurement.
{"series": "Exchange of OiPr in Sn(OiPr)4 with a co-reactant, in the gas", "what_changes": "the co-reactant", "about": "These values are gathered from the members' own records, and the series may have further members that aren't given here. A pair of members is compared in the methods that have both. The methods disagree on it if two put it in opposite orders, each by more than any stated margin, and it's otherwise too close to tell if one is within that margin. Signs are counted likewise. A percentage is null where the mean size is within the margin. Agreement between methods doesn't show that they're right.", "quantities": [{"quantity": "the reaction's enthalpy at 298 K, in kJ/mol", "methods_and_checks": ["Single points, in Gaussian bases, on PBE0-D3(BJ) structures, with shared vibrational and spin–orbit terms. CCSD(T) is in a triple-zeta basis, with MP2's correction to quadruple zeta. A member may never have been made. The check that follows covers only the members that are marked as within it. On 30 measured exchange enthalpies (nearly all the mean, per ligand, of replacing all of a centre's halides, methyls or hydrides with HF or water), ωB97M-V is off by a mean of 5 kJ/mol (11%), and passes the marks that were set beforehand."], "members": [{"member": "HF, which leaves F on the centre and gives H–OiPr", "ωB97M-V": -24.1, "PBE0-D3(BJ)": -24.7, "r²SCAN-D4": -30.6, "ωB97M(2)": -24.4}, {"member": "NH3, which leaves NH2 on the centre and gives H–OiPr", "ωB97M-V": 33.3, "PBE0-D3(BJ)": 29.1, "r²SCAN-D4": 35.7, "ωB97M(2)": 31.5}, {"member": "H2O, which leaves OH on the centre and gives H–OiPr", "ωB97M-V": 8.8, "PBE0-D3(BJ)": 6.8, "r²SCAN-D4": 6.2, "ωB97M(2)": 8.4}, {"member": "H2S, which leaves SH on the centre and gives H–OiPr", "ωB97M-V": -26.7, "PBE0-D3(BJ)": -36.9, "r²SCAN-D4": -28.4, "ωB97M(2)": -27.6}], "agreement": {"margin": 4.0, "all methods": {"on_each_member's_sign": {"agree": 4, "disagree": 0}, "on_each_pair's_order": {"agree": 5, "disagree": 0, "too_close_to_tell": 1}}, "PBE0-D3(BJ) against ωB97M-V": {"on_each_member's_sign": {"agree": 4, "disagree": 0}, "on_each_pair's_order": {"agree": 5, "disagree": 0, "too_close_to_tell": 1}, "mean_difference": -4.25, "mean_absolute_difference_as_percent_of_the_mean_size": 18.3, "mean_absolute_difference_in_changes_between_members_as_percent_of_their_mean_size": 14.6}, "r²SCAN-D4 against ωB97M-V": {"on_each_member's_sign": {"agree": 4, "disagree": 0}, "on_each_pair's_order": {"agree": 5, "disagree": 0, "too_close_to_tell": 1}, "mean_difference": -2.1, "mean_absolute_difference_as_percent_of_the_mean_size": 14.2, "mean_absolute_difference_in_changes_between_members_as_percent_of_their_mean_size": 13.0}, "ωB97M(2) against ωB97M-V": {"on_each_member's_sign": {"agree": 4, "disagree": 0}, "on_each_pair's_order": {"agree": 5, "disagree": 0, "too_close_to_tell": 1}, "mean_difference": -0.85, "mean_absolute_difference_as_percent_of_the_mean_size": 3.7, "mean_absolute_difference_in_changes_between_members_as_percent_of_their_mean_size": 2.3}}}, {"quantity": "the saddle point's enthalpy over the separate reactants at 298 K, in kJ/mol", "methods_and_checks": ["Single points, in Gaussian bases, on PBE0-D3(BJ) structures, with shared vibrational and spin–orbit terms. CCSD(T) is in a triple-zeta basis, with MP2's correction to quadruple zeta. A member may never have been made. The check that follows covers only the members that are marked as within it. A check on 9 measured activation energies (of β-hydride elimination from alkyls of B, Al and Ga, and of the decay of SiH4, Si2H6 and GeH4) missed its marks, as only 5 gave a saddle in PBE0. With ωB97M-V added for such saddles, 9 of the same cases give one, and ωB97M-V is off by a mean of 10 kJ/mol (6.3%), and most on Si2H6, whose saddle lies under its products. Its changes between like molecules are 83% off, and too few are clear for a verdict. Any complex of the two reactants isn't calculated here. Where a Lewis acid meets a base such as NH3 or H2O, the barrier from their complex can be higher by 100 kJ/mol or more."], "members": [{"member": "HF, which leaves F on the centre and gives H–OiPr", "note": "The saddle lies below the separate reactants, which first bind to each other. In enthalpy the saddle lies below the separate products, so parting those takes more than this barrier.", "ωB97M-V": -30.6, "PBE0-D3(BJ)": -31.3, "r²SCAN-D4": -44.3, "ωB97M(2)": -28.7}, {"member": "NH3, which leaves NH2 on the centre and gives H–OiPr", "note": "In enthalpy the saddle lies below the separate products, so parting those takes more than this barrier.", "ωB97M-V": 14.6, "PBE0-D3(BJ)": 6.4, "r²SCAN-D4": 2.1, "ωB97M(2)": 15.5}, {"member": "H2O, which leaves OH on the centre and gives H–OiPr", "note": "The saddle lies below the separate reactants, which first bind to each other. In enthalpy the saddle lies below the separate products, so parting those takes more than this barrier.", "ωB97M-V": -6.2, "PBE0-D3(BJ)": -10.1, "r²SCAN-D4": -21.7, "ωB97M(2)": -7.0}, {"member": "H2S, which leaves SH on the centre and gives H–OiPr", "ωB97M-V": 9.2, "PBE0-D3(BJ)": -7.3, "r²SCAN-D4": -12.5, "ωB97M(2)": 5.7}], "agreement": {"margin": 4.0, "all methods": {"on_each_member's_sign": {"agree": 2, "disagree": 1, "too_close_to_tell": 1}, "on_each_pair's_order": {"agree": 5, "disagree": 0, "too_close_to_tell": 1}}, "PBE0-D3(BJ) against ωB97M-V": {"on_each_member's_sign": {"agree": 3, "disagree": 1}, "on_each_pair's_order": {"agree": 5, "disagree": 0, "too_close_to_tell": 1}, "mean_difference": -7.32, "mean_absolute_difference_as_percent_of_the_mean_size": 48.3, "mean_absolute_difference_in_changes_between_members_as_percent_of_their_mean_size": 34.2}, "r²SCAN-D4 against ωB97M-V": {"on_each_member's_sign": {"agree": 2, "disagree": 1, "too_close_to_tell": 1}, "on_each_pair's_order": {"agree": 6, "disagree": 0}, "mean_difference": -15.8, "mean_absolute_difference_as_percent_of_the_mean_size": 104.6, "mean_absolute_difference_in_changes_between_members_as_percent_of_their_mean_size": 19.5}, "ωB97M(2) against ωB97M-V": {"on_each_member's_sign": {"agree": 4, "disagree": 0}, "on_each_pair's_order": {"agree": 6, "disagree": 0}, "mean_difference": -0.375, "mean_absolute_difference_as_percent_of_the_mean_size": 11.7, "mean_absolute_difference_in_changes_between_members_as_percent_of_their_mean_size": 11.9}}}]}